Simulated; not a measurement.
{"formula": "Rb2YOsO6", "space_group": "Fm-3m", "property": "orbital make-up of the electronic states", "method": {"name": "r²SCAN, with Löwdin's projections of the states", "program": "our DFT code", "known_error": "In our tests on 61 crystals, our DFT code and VASP agreed within 0.05 eV on a centre and 1 point on a share nine times in ten, but another choice of orbitals often changes a share by 10 to 60% of itself, and typically moves a centre by 0.1 eV, or by 0.3 for an early metal's d and 0.7 for a metal's p."}, "notes": ["Our DFT code projects the states on free atoms' orbitals, made orthogonal by Löwdin's method, and our own script averages over energy, so counts and shares are approximate.", "A shell's centre is the mean energy of the middle 80% of its filled states, over all its element's atoms, and its marks are the means around their 10% and 90% points. Its count includes its share of the bonds, so a formally empty shell has one too.", "What a shell has below the lowest energy that is counted, as in the 2s bands of N, O and F, is left out, so its count can be short.", "Energies are from the Fermi level, and states are counted down to −12 eV, or −17 for Rb 4p. A shell may have gaps between its marks, so its centre is a mean and needn't be a level. Weight in a distant band can pull a mark far out, and the centre too.", "Densities of states are of both spins, and are converged to about 5%, except beside narrow peaks and in dips. Those at the Fermi level are averaged over about 0.1 eV, so beside a steep edge they take in its tail.", "The empty d shell of Rb isn't projected on, though those of Ca, Sr and Ba are. So the other atoms' figures take in part of that weight, and can read up to about a fifth higher than they would beside one of those three.", "The rest of the states lies in shells that aren't named, such as most elements' outer s, or in no orbital, as between the atoms. Most metals' empty p shells aren't projected on, so their neighbours' counts and shares take in part of that weight.", "The d shell of Y is wide enough to take in part of the neighbours' states, so its weight in the filled states and at the Fermi level can be too high.", "These states are calculated without spin–orbit coupling, which would split Os 5d and Rb 4p.", "The remaining notes are on the crystal's structure and ground state.", "Without a U, r²SCAN can turn an insulating oxide or halide with moments into a metal.", "r²SCAN can give a metal moments that are too large, or that the real one lacks, and can choose the wrong order."], "caution": "The crystal's structure or ground state is in some doubt; see the notes after the results.", "structure": {"cell": {"a": 8.313}, "sites": [["Rb", "8c", 0.25, 0.25, 0.25], ["Y", "4a", 0, 0, 0], ["Os", "4b", 0.5, 0.5, 0.5], ["O", "24e", 0.273, 0, 0]], "relaxed_in": "r²SCAN", "starting_structure": "a calculated one from the Open Quantum Materials Database"}, "values": {"filled_shells": {"Rb 4p": {"electrons_per_atom": 5.9, "centre_eV": -10.05, "lower_mark_eV": -10.3, "upper_mark_eV": -9.2}, "Y 4d": {"electrons_per_atom": 1.3, "centre_eV": -4.07, "lower_mark_eV": -8.1, "upper_mark_eV": -1.4}, "Os 5d": {"electrons_per_atom": 4.8, "centre_eV": -6.32, "lower_mark_eV": -7.2, "upper_mark_eV": -3.0}, "O 2p": {"electrons_per_atom": 4.9, "centre_eV": -3.53, "lower_mark_eV": -6.6, "upper_mark_eV": -1.9}}, "states_at_the_fermi_level_per_eV_per_atom": 0.37, "mean_states_per_eV_per_atom_in_ranges_from_the_fermi_level": {"−1.5 to 0 eV": 0.067, "−0.3 to 0 eV": 0.29, "0 to 0.3 eV": 0.41, "0 to 1.5 eV": 0.33}, "shares_at_the_fermi_level_percent": {"Os 5d": 45, "O 2p": 43, "Y 4d": 8, "the rest": 4}, "states_at_the_fermi_level_per_eV_per_atom_of_its_element": {"Y 4d": 0.31, "Os 5d": 1.63, "O 2p": 0.26}}, "ground_state": {"method": "r²SCAN", "program": "our DFT code", "energy_above_hull_meV_per_atom": 20, "magnetic_order": "antiferromagnetic", "kind_of_order_is_decided_in_this_method": false}, "notes_on_the_results": {"notes": ["Within 1.5 eV of the Fermi level the density of states, per eV and atom and averaged over about 0.1 eV, is highest (0.72) at +0.40 eV. It stays above half of that from −0.08 to +0.88 eV. Within 1.5 eV of the Fermi level it is lowest (0.000) at the upper end of that range.", "The remaining notes are on the crystal's structure and ground state.", "The magnetic order is undecided, since the lowest states are too close to rank with confidence."]}, "run_times": {"this_property": ["Our DFT code, r²SCAN single point with density of states (20 atoms, 7×7×7 k-mesh, 13×13×13 k-mesh for the density of states, spin-polarised): 2.6 min on 16 vCPUs (Intel Xeon)."]}}